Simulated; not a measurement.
{"formula": "ZnBr2", "space_group": "I4_1/acd", "property": "point defect", "of": {"defect": "Cu on Zn's site"}, "method": {"name": "HSE06 supercell at one k-point, with the atoms held where r²SCAN+rVV10 left them after a search in PBEsol, and corrected for its size", "program": "VASP 6.6.1, with our DFT code for the band gap and the permittivities, and pydefect 0.10.1 for the correction", "known_error": "Twelve levels of V to Ni in five semiconductors, none an oxide or halide, lay 0.2 eV too near the valence band on average and up to 0.75."}, "notes": ["Charges from +3 to −3 were calculated, in a supercell of 48 atoms whose images lie 11.2 Å apart. There, at one mean-value k-point, away from Γ, VASP relaxed 22 defect structures with PBEsol, and then, with r²SCAN+rVV10, the best at each charge that the defect held. A relaxation stops, often at its first step in the second functional, once it is predicted to gain under 4 meV more in the first or 8 meV in the second, and that gain is counted. One that runs out of steps may have up to 50 meV left. The size correction (after Kumagai and Oba) uses a static permittivity of 4.9 to 5.4 by axis.", "Where Cu has a partly filled d or f shell, its levels are less sure, since its structures and spins come from semilocal functionals, and a hybrid too can misplace such a shell.", "Only the nearest neighbours are listed, so longer bonds may be left out.", "The remaining notes are on the crystal's structure and ground state.", "The gap of a halide in r²SCAN+rVV10 is typically 25 to 35% too narrow, by our tests."], "caution": "Some of these results are doubtful; see the notes after them.", "values": {"host_band_gap_eV": 4.51, "stable_charges": [0, -1], "transition_levels": [{"charges": "0/-1", "above_valence_band_eV": 1.98, "below_conduction_band_eV": 2.53}]}, "structure": {"origin_choice": 2, "cell": {"a": 11.204, "c": 21.837}, "sites": [["Zn", "32g", 0.1159, 0.1244, 0.3128], ["Br", "16d", 0, 0.25, 0.0042], ["Br", "16e", 0.2429, 0, 0.25], ["Br", "32g", 0.0082, -0.0015, 0.8755]], "relaxed_in": "r²SCAN+rVV10", "starting_structure": "a measured one from the Crystallography Open Database"}, "ground_state": {"method": "r²SCAN+rVV10", "program": "our DFT code", "energy_above_hull_meV_per_atom": 0, "magnetic_order": "none"}, "notes_on_the_results": {"notes": ["VASP then ran HSE06 on three of the defect's structures and on the perfect cell, with the atoms held. Those are the states that were stable in r²SCAN or might become so, with any other spin that lay lowest in PBEsol but that neither of the two could hold, and the hybrid hasn't tested any other charge. The valence-band top is the perfect cell's highest level, moved by r²SCAN's step from its k-point to the true top, and the gap of 4.5 eV is HSE06's by our DFT code.", "As the Fermi level rises through the gap, the defect's charge goes from 0 to −1. (0/−1) lies 1.98 eV above the valence-band top and 2.53 eV below the conduction-band bottom. No positive state was found to be stable in the gap (though the crossing (+1/0) lies only 0.21 eV inside the valence band).", "Counting from the valence-band top, the study from r²SCAN+rVV10's energies, in the same gap, has (+1/0) at 0.36 eV; (0/−1) at 2.06 eV.", "At a charge of −1, it has 4 Br at 2.42 Å, where Zn had 4 Br at 2.41 Å. At a charge of 0, with one unpaired electron and 67% of the atoms' spin on one Cu, it has 4 Br at 2.36 to 2.42 Å, where Zn had 4 Br at 2.41 Å.", "HSE06 often makes so wide a gap too narrow, by a few tenths of an eV or, in the widest, by over 2 eV, so levels may lie further from one edge or both than is given, and one just inside the true gap may be missed.", "Another form of this crystal is 1 meV per atom lower, so this one may be unstable to a distortion that this supercell can't hold."]}, "run_times": {"this_property": ["Our DFT code, r²SCAN single point (48 atoms, 2×2×2 k-mesh): 24 s on 4 vCPUs (AMD EPYC).", "Our DFT code, r²SCAN single point (48 atoms, 32 k-points): 14 s on 16 vCPUs (AMD EPYC).", "Our DFT code, r²SCAN single point with band energies, 3 runs (48 atoms): from 7 s (2×2×2 k-mesh, bands at 3 k-points) to 24 s (2×2×2 k-mesh, bands at 20 k-points) on 16 vCPUs (AMD EPYC), summing to 40 s.", "Our DFT code, HSE06 single point (48 atoms, 9 k-points): 2.9 min on 32 vCPUs (Intel Xeon).", "Our DFT code, r²SCAN DFPT Γ-point phonons, permittivity and Born charges with their ground state (48 atoms, 2×2×2 k-mesh, further k-points of its own for the field's response): 82 s on 16 vCPUs (AMD EPYC).", "pydefect, finite-size charge corrections, 25 runs: 2 to 3 s each on 4 vCPUs, summing to 52 s.", "Its runs, timed or not, include those on the perfect crystal, and the semilocal search for the defect's structures."]}}